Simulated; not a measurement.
{"series": "Ions by the loss of O from SiOFX, in the gas", "what_changes": "the ligand X", "about": "These values are gathered from the members' own records, and the series may have further members that aren't given here. A pair of members is compared in the methods that have both. The methods disagree on it if two put it in opposite orders, each by more than any stated margin, and it's otherwise too close to tell if one is within that margin. Signs are counted likewise. A percentage is null where the mean size is within the margin. Agreement between methods doesn't show that they're right.", "quantities": [{"quantity": "the threshold at 0 K of dissociative attachment, with the electron on what is lost, in eV", "methods_and_checks": ["A threshold is the least energy that an electron has to bring for the parts at rest, with no barrier or resonance calculated, and a negative one means that the step gives out energy. Single points in PySCF, in a triple-zeta basis with diffuse functions (quadruple zeta for CCSD(T)), on ωB97X-D3(BJ) structures, with a shared spin–orbit shift and, unless the value is vertical, zero-point energy. A member may never have been made. Each ion has the lowest form that any start reached. Other isomers weren't searched for, and may lie lower. Thresholds of attachment aren't checked against measurements."], "members": [{"member": "e⁻ + Si(O)MeF → SiMeF + O⁻ (X = Me)", "ωB97M-V": 4.66, "PBE0-D3(BJ)": 4.74, "r²SCAN-D4": 4.9, "B2GP-PLYP-D3(BJ)": 4.86, "CCSD(T)": 4.8}, {"member": "e⁻ + SiOFBr → SiFBr + O⁻ (X = Br)", "ωB97M-V": 3.81, "PBE0-D3(BJ)": 3.9, "r²SCAN-D4": 4.07, "B2GP-PLYP-D3(BJ)": 4.03, "CCSD(T)": 4.01}, {"member": "e⁻ + SiOF(OH) → SiF(OH) + O⁻ (X = OH, hydroxo)", "ωB97M-V": 3.88, "PBE0-D3(BJ)": 3.99, "r²SCAN-D4": 4.16, "B2GP-PLYP-D3(BJ)": 4.1, "CCSD(T)": 4.09}], "agreement": {"margin": 0.05, "all methods": {"on_each_member's_sign": {"agree": 3, "disagree": 0}, "on_each_pair's_order": {"agree": 3, "disagree": 0}}, "PBE0-D3(BJ) against ωB97M-V": {"on_each_member's_sign": {"agree": 3, "disagree": 0}, "on_each_pair's_order": {"agree": 3, "disagree": 0}, "mean_difference": 0.0933, "mean_absolute_difference_as_percent_of_the_mean_size": 2.3, "mean_absolute_difference_in_changes_between_members_as_percent_of_their_mean_size": 3.5}, "r²SCAN-D4 against ωB97M-V": {"on_each_member's_sign": {"agree": 3, "disagree": 0}, "on_each_pair's_order": {"agree": 3, "disagree": 0}, "mean_difference": 0.26, "mean_absolute_difference_as_percent_of_the_mean_size": 6.3, "mean_absolute_difference_in_changes_between_members_as_percent_of_their_mean_size": 4.7}, "B2GP-PLYP-D3(BJ) against ωB97M-V": {"on_each_member's_sign": {"agree": 3, "disagree": 0}, "on_each_pair's_order": {"agree": 3, "disagree": 0}, "mean_difference": 0.213, "mean_absolute_difference_as_percent_of_the_mean_size": 5.2, "mean_absolute_difference_in_changes_between_members_as_percent_of_their_mean_size": 2.4}, "CCSD(T) against ωB97M-V": {"on_each_member's_sign": {"agree": 3, "disagree": 0}, "on_each_pair's_order": {"agree": 3, "disagree": 0}, "mean_difference": 0.183, "mean_absolute_difference_as_percent_of_the_mean_size": 4.5, "mean_absolute_difference_in_changes_between_members_as_percent_of_their_mean_size": 8.2}}}, {"quantity": "the threshold at 0 K of dissociative ionisation, in eV", "methods_and_checks": ["A threshold is the least energy that an electron has to bring for the parts at rest, with no barrier or resonance calculated, and a negative one means that the step gives out energy. Single points in PySCF, in a triple-zeta basis with diffuse functions (quadruple zeta for CCSD(T)), on ωB97X-D3(BJ) structures, with a shared spin–orbit shift and, unless the value is vertical, zero-point energy. A member may never have been made. Each ion has the lowest form that any start reached. Other isomers weren't searched for, and may lie lower. The check that follows covers only the members that are marked as within it. On 16 measured thresholds of dissociative ionisation (of halomethanes, three hydrides and three carbonyls), ωB97M-V is off by a mean of 0.25 eV (2.1%), which passes the limit of 3% that was set beforehand, as do its trends."], "members": [{"member": "e⁻ + Si(O)MeF → SiMeF⁺ + O + 2 e⁻ (X = Me)", "ωB97M-V": 14.92, "PBE0-D3(BJ)": 14.74, "r²SCAN-D4": 14.92, "B2GP-PLYP-D3(BJ)": 14.92, "CCSD(T)": 15.06}, {"member": "e⁻ + SiOFBr → SiFBr⁺ + O + 2 e⁻ (X = Br)", "ωB97M-V": 15.16, "PBE0-D3(BJ)": 14.99, "r²SCAN-D4": 15.16, "B2GP-PLYP-D3(BJ)": 15.15, "CCSD(T)": 15.27}, {"member": "e⁻ + SiOF(OH) → SiF(OH)⁺ + O + 2 e⁻ (X = OH, hydroxo)", "ωB97M-V": 15.27, "PBE0-D3(BJ)": 15.1, "r²SCAN-D4": 15.22, "B2GP-PLYP-D3(BJ)": 15.25, "CCSD(T)": 15.38}], "agreement": {"margin": 0.05, "all methods": {"on_each_member's_sign": {"agree": 3, "disagree": 0}, "on_each_pair's_order": {"agree": 3, "disagree": 0}}, "PBE0-D3(BJ) against ωB97M-V": {"on_each_member's_sign": {"agree": 3, "disagree": 0}, "on_each_pair's_order": {"agree": 3, "disagree": 0}, "mean_difference": -0.173, "mean_absolute_difference_as_percent_of_the_mean_size": 1.1, "mean_absolute_difference_in_changes_between_members_as_percent_of_their_mean_size": 2.9}, "r²SCAN-D4 against ωB97M-V": {"on_each_member's_sign": {"agree": 3, "disagree": 0}, "on_each_pair's_order": {"agree": 3, "disagree": 0}, "mean_difference": -0.0167, "mean_absolute_difference_as_percent_of_the_mean_size": 0.1, "mean_absolute_difference_in_changes_between_members_as_percent_of_their_mean_size": 14.3}, "B2GP-PLYP-D3(BJ) against ωB97M-V": {"on_each_member's_sign": {"agree": 3, "disagree": 0}, "on_each_pair's_order": {"agree": 3, "disagree": 0}, "mean_difference": -0.01, "mean_absolute_difference_as_percent_of_the_mean_size": 0.1, "mean_absolute_difference_in_changes_between_members_as_percent_of_their_mean_size": 5.7}, "CCSD(T) against ωB97M-V": {"on_each_member's_sign": {"agree": 3, "disagree": 0}, "on_each_pair's_order": {"agree": 3, "disagree": 0}, "mean_difference": 0.12, "mean_absolute_difference_as_percent_of_the_mean_size": 0.8, "mean_absolute_difference_in_changes_between_members_as_percent_of_their_mean_size": 8.6}}}, {"quantity": "the threshold at 0 K of dissociative attachment, with the electron on what remains, in eV", "methods_and_checks": ["A threshold is the least energy that an electron has to bring for the parts at rest, with no barrier or resonance calculated, and a negative one means that the step gives out energy. Single points in PySCF, in a triple-zeta basis with diffuse functions (quadruple zeta for CCSD(T)), on ωB97X-D3(BJ) structures, with a shared spin–orbit shift and, unless the value is vertical, zero-point energy. A member may never have been made. Each ion has the lowest form that any start reached. Other isomers weren't searched for, and may lie lower. Thresholds of attachment aren't checked against measurements."], "members": [{"member": "e⁻ + Si(O)MeF → SiMeF⁻ + O (X = Me)", "ωB97M-V": 5.86, "PBE0-D3(BJ)": 5.6, "r²SCAN-D4": 5.81, "B2GP-PLYP-D3(BJ)": 5.88, "CCSD(T)": 5.84}, {"member": "e⁻ + SiOFBr → SiFBr⁻ + O (X = Br)", "ωB97M-V": 4.45, "PBE0-D3(BJ)": 4.21, "r²SCAN-D4": 4.47, "B2GP-PLYP-D3(BJ)": 4.49, "CCSD(T)": 4.49}, {"member": "e⁻ + SiOF(OH) → SiF(OH)⁻ + O (X = OH, hydroxo)", "ωB97M-V": 5.5, "PBE0-D3(BJ)": 5.28, "r²SCAN-D4": 5.52, "B2GP-PLYP-D3(BJ)": 5.57, "CCSD(T)": 5.57}], "agreement": {"margin": 0.05, "all methods": {"on_each_member's_sign": {"agree": 3, "disagree": 0}, "on_each_pair's_order": {"agree": 3, "disagree": 0}}, "PBE0-D3(BJ) against ωB97M-V": {"on_each_member's_sign": {"agree": 3, "disagree": 0}, "on_each_pair's_order": {"agree": 3, "disagree": 0}, "mean_difference": -0.24, "mean_absolute_difference_as_percent_of_the_mean_size": 4.6, "mean_absolute_difference_in_changes_between_members_as_percent_of_their_mean_size": 2.8}, "r²SCAN-D4 against ωB97M-V": {"on_each_member's_sign": {"agree": 3, "disagree": 0}, "on_each_pair's_order": {"agree": 3, "disagree": 0}, "mean_difference": -0.00333, "mean_absolute_difference_as_percent_of_the_mean_size": 0.6, "mean_absolute_difference_in_changes_between_members_as_percent_of_their_mean_size": 5.0}, "B2GP-PLYP-D3(BJ) against ωB97M-V": {"on_each_member's_sign": {"agree": 3, "disagree": 0}, "on_each_pair's_order": {"agree": 3, "disagree": 0}, "mean_difference": 0.0433, "mean_absolute_difference_as_percent_of_the_mean_size": 0.8, "mean_absolute_difference_in_changes_between_members_as_percent_of_their_mean_size": 3.5}, "CCSD(T) against ωB97M-V": {"on_each_member's_sign": {"agree": 3, "disagree": 0}, "on_each_pair's_order": {"agree": 3, "disagree": 0}, "mean_difference": 0.03, "mean_absolute_difference_as_percent_of_the_mean_size": 0.8, "mean_absolute_difference_in_changes_between_members_as_percent_of_their_mean_size": 6.4}}}]}